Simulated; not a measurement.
{"formula": "Nb4WMo3", "space_group": "P4/mmm", "property": "relaxed structure and formation energy", "method": {"name": "r²SCAN", "program": "dft", "known_error": "On alloys and other crystals with few anions or none in our tests, it missed measured formation enthalpies by 0.05 eV per atom and volumes by 1.5% on average. Its competing phases and elements may have used any of our builds. Put on one zero, their energies agreed within 0.13 meV per atom in nine of ten, but about one magnetic run in fifty ended in another state."}, "notes": ["A learned potential took the relaxation's first steps, and DFT finished it. No distortion of lower symmetry was looked for, except any that an order of spins or orbitals brings, so the crystal may be unstable against one.", "The values with spin–orbit coupling rest on a further run, with no atom moved. All the others leave it out.", "The hull is built from a list of measured and predicted phases of these elements, in the same method. Most of those were relaxed by a learned potential and then loosely by DFT, which in a few left the potential's cell as it was.", "In our tests the cohesive energies of 22 transition metals missed by 0.4 eV per atom on average, and a compound carries its elements' errors in proportion.", "The states at the Fermi level are averaged over about 0.1 eV.", "A label such as Nb1 counts that element's sites, in the structure's order.", "The formation energy is relative to bcc Nb, bcc W and bcc Mo.", "Our list of phases has no other structure of this formula, so none was compared."], "structure": {"cell": {"a": 3.22, "c": 12.898}, "sites": [["Nb", "2g", 0, 0, 0.1258], ["Nb", "2g", 0, 0, 0.3753], ["W", "1c", 0.5, 0.5, 0], ["Mo", "1d", 0.5, 0.5, 0.5], ["Mo", "2h", 0.5, 0.5, 0.2502]], "relaxed_in": "r²SCAN", "before_relaxation": {"source": "a calculated one from the Alexandria database", "space_group": "P4/mmm", "cell": {"a": 3.234, "c": 12.938}, "sites": [["Nb", "2g", 0, 0, 0.1259], ["Nb", "2g", 0, 0, 0.3753], ["W", "1c", 0.5, 0.5, 0], ["Mo", "1d", 0.5, 0.5, 0.5], ["Mo", "2h", 0.5, 0.5, 0.2505]]}}, "values": {"formation_energy_eV_per_atom": -0.106, "energy_above_hull_meV_per_atom": 9, "cohesive_energy_eV_per_atom": 6.43, "band_gap_eV": 0.0, "states_at_fermi_level_per_eV_per_atom": 0.56, "unenhanced_sommerfeld_coefficient_mJ_per_K2_per_mol_of_atoms": 1.32, "density_g_per_cm3": 10.47, "volume_Å3_per_atom": 16.72, "magnetic_order": "none", "formation_energy_with_spin_orbit_eV_per_atom": -0.103, "band_gap_with_spin_orbit_eV": 0.0, "states_at_fermi_level_with_spin_orbit_per_eV_per_atom": 0.56, "dimensions_of_bonding": 3, "is_polar": false, "nearest_neighbours_Å": {"Nb–Mo": 2.79, "Nb–W": 2.8}, "neighbours": {"Nb1": "4 Mo at 2.79 Å, 4 W at 2.80 Å and 6 Nb (5 at 3.22 and 1 at 3.25 Å)", "Nb2": "8 Mo at 2.79 Å and 6 Nb at 3.22 Å", "W": "8 Nb at 2.80 Å, 4 W at 3.22 Å and 2 Mo at 3.23 Å", "Mo1": "8 Nb at 2.79 Å and 6 Mo at 3.22 Å", "Mo2": "8 Nb at 2.79 Å, 5 Mo at 3.22 Å and 1 W at 3.23 Å"}, "lowest_mixture_of_other_formulas": [{"formula": "Nb5Mo4", "space_group": "P-3m1", "share_of_atoms": 0.614, "formation_energy_eV_per_atom": -0.125, "structure_is_by_analogy": true}, {"formula": "Nb3W2Mo3", "space_group": "Immm", "share_of_atoms": 0.273, "formation_energy_eV_per_atom": -0.117, "structure_is_by_analogy": true}, {"formula": "NbW", "space_group": "Fd-3m", "share_of_atoms": 0.114, "formation_energy_eV_per_atom": -0.058, "structure_is_from": "OQMD"}], "energy_above_that_mixture_meV_per_atom": 9}, "notes_on_the_results": {"notes": ["The relaxed crystal is itself among the listed phases, one from Alexandria.", "No lower state came from starting with parallel spins."]}, "run_times": {"relaxation_and_ground_state": ["The learned potential PET-MAD, first guess at the structure, which DFT may not use (8 atoms): 13 s on 4 vCPUs (AMD EPYC).", "r²SCAN single point, 5 runs (8 atoms): from 6 s (256 k-points, light settings) to 11 s (256 k-points, spin-polarised, light settings) on 4 vCPUs (AMD EPYC), summing to 48 s.", "r²SCAN relaxation (8 atoms, 256 k-points, 5 steps): 13 s on 4 vCPUs (AMD EPYC).", "r²SCAN relaxation (8 atoms, 676 k-points, 4 steps): 8 s on 16 vCPUs (AMD EPYC).", "r²SCAN single point with band energies (8 atoms, 324 k-points, bands at 175 k-points): 15 s on 4 vCPUs (AMD EPYC).", "r²SCAN single point with density of states (8 atoms, 243 k-points, 1,944-point k-mesh for the density of states): 16 s on 4 vCPUs (AMD EPYC).", "r²SCAN+SOC single point with density of states (8 atoms, 243 k-points, 1,944-point k-mesh for the density of states): 23 s on 16 vCPUs (AMD EPYC).", "Together these used 15 vCPU-minutes."]}}